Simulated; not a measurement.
{"formula": "Tm2Al3Si2", "space_group": "C2/m", "property": "relaxed structure and formation energy", "method": {"name": "r²SCAN", "program": "our DFT code", "known_error": "On compounds of trivalent lanthanides with 4f in the core in our tests, it missed measured volumes by 1.5% and five formation enthalpies by 0.1 eV per atom on average. Its competing phases and elements may have used one too. Put on one zero, their energies agreed within 0.13 meV per atom in nine of ten, but about one magnetic run in fifty ended in another state."}, "notes": ["A learned potential took the relaxation's first steps, and DFT finished it. No distortion of lower symmetry was looked for, except any that an order of spins or orbitals brings, so the crystal may be unstable against one.", "The hull is built from a list of measured and predicted phases of these elements, in the same method. Most of those were relaxed by a learned potential and then loosely by DFT, which in a few left the potential's cell as it was.", "The states at the Fermi level are averaged over about 0.1 eV.", "A label such as Al1 counts that element's sites, in the structure's order.", "The formation energy is relative to hcp Tm (taken without spin, though weak 5d moments would lower it by about 25 meV per atom), fcc Al and diamond Si.", "Our list of phases has no other structure of this formula, so none was compared.", "Tm is calculated as trivalent, with its 4f electrons held in the core, so their moment and levels are left out. Its PAW file is pslibrary's, regenerated with an added f projector that was set by agreement with VASP.", "Holding 4f in the core leaves false steps in formation energy from one lanthanide to the next. The energy above the hull mostly cancels these steps. A frozen 4f shell overstates the lanthanides' contraction. In our r²SCAN tests against measured cells, insulators' volumes were typically 2% too large with Pr or Nd and 1 to 2% too small with Dy to Tm, against 0.5% too large with Y, La or Lu."], "structure": {"cell": {"a": 10, "b": 3.994, "c": 6.53, "beta": 100.5}, "sites": [["Tm", "4i", 0.3807, 0, 0.6774], ["Al", "2a", 0, 0, 0], ["Al", "4i", 0.306, 0, 0.1321], ["Si", "4i", 0.0934, 0, 0.6396]], "relaxed_in": "r²SCAN", "before_relaxation": {"source": "a measured one from the Crystallography Open Database", "space_group": "C2/m", "cell": {"a": 10.009, "b": 3.993, "c": 6.528, "beta": 100.46}, "sites": [["Tm", "4i", 0.3807, 0, 0.6769], ["Al", "2a", 0, 0, 0], ["Al", "4i", 0.3051, 0, 0.1331], ["Si", "4i", 0.0943, 0, 0.6387]]}}, "values": {"formation_energy_eV_per_atom": -0.57, "energy_above_hull_meV_per_atom": 0, "band_gap_eV": 0.0, "states_at_fermi_level_per_eV_per_atom": 0.26, "unenhanced_sommerfeld_coefficient_mJ_per_K2_per_mol_of_atoms": 0.62, "density_g_per_cm3": 6.15, "volume_Å3_per_atom": 18.32, "magnetic_order_without_4f_moments": "none", "dimensions_of_bonding": 3, "is_polar": false, "nearest_neighbours_Å": {"Si–Si": 2.36, "Al–Si": 2.58, "Tm–Si": 2.84}, "neighbours": {"Tm": "5 Si (1 at 2.84, 2 at 2.92 and 2 at 2.96 Å), 7 Al at 2.99 to 3.50 Å and 1 Tm at 3.62 Å", "Al1": "2 Si at 2.69 Å (180° apart), 4 Tm at 2.99 Å and 6 Al at 3.02 Å", "Al2": "2 Si at 2.58 Å, 5 Al (2 at 2.74 and 3 at 3.02 Å) and 4 Tm (2 at 3.14, 1 at 3.15 and 1 at 3.19 Å)", "Si": "1 Si at 2.36 Å, 3 Al (2 at 2.58 and 1 at 2.69 Å) and 5 Tm (1 at 2.84, 2 at 2.92 and 2 at 2.96 Å)"}, "lowest_mixture_of_other_formulas": [{"formula": "TmAlSi", "space_group": "Cmcm", "share_of_atoms": 0.857, "formation_energy_eV_per_atom": -0.663, "structure_is_from": "the Materials Project"}, {"formula": "Al", "share_of_atoms": 0.143}], "energy_above_that_mixture_meV_per_atom": -2}, "measured": ["Measured at an unlisted temperature: a = 10.009 Å, b = 3.993 Å, c = 6.528 Å and β = 100.46° (Bobev et al., Journal of Solid State Chemistry 178, 2091, 2005; COD 1535332). The relaxed volume is 0.1% smaller. In the measured cell, the relaxed fractional coordinates put every atom within 0.02 Å of its measured place.", "Measured: volume 18.33 Å³/atom (diffraction)."], "notes_on_the_results": {"notes": ["The relaxed crystal is itself among the listed phases, one from the Materials Project, and the Materials Project or the COD lists a sample in its space group.", "No moments survive from a start with parallel spins."]}, "run_times": {"relaxation_and_ground_state": ["The learned potential PET-OMat, first guess at the structure, which DFT may not use (7 atoms): 10 s on 4 vCPUs (AMD EPYC).", "Our DFT code, r²SCAN single point, 3 runs (7 atoms): from 8 s (72 k-points, spin-polarised) to 13 s (288 k-points, spin-polarised, light settings) on 4 vCPUs (AMD EPYC), summing to 29 s.", "Our DFT code, r²SCAN single point (7 atoms, 784 k-points): 8 s on 16 vCPUs (AMD EPYC).", "Our DFT code, r²SCAN relaxation, 2 runs (7 atoms): 9 s (300 k-points, 5 steps) and 10 s (784 k-points, 4 steps) on 16 vCPUs (AMD EPYC).", "Our DFT code, r²SCAN single point with band energies (7 atoms, 360 k-points, bands at 432 k-points): 9 s on 16 vCPUs (AMD EPYC).", "Together these used 12 vCPU-minutes."]}}